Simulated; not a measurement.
{"defect": "La in place of Hf", "place": "5.9 Å from the electrode's outer plane at interface 1, in the monoclinic HfO₂", "stack": "monoclinic HfO₂(010) between TiN(001) electrodes with 3.7 more O per nm²", "series": ["La in place of the oxide's cation, in a stack of monoclinic HfO₂(010) between TiN(001) electrodes with 3.7 more O per nm², by its depth"], "model": "The clean cell has 296 atoms and an area of 107 Å², with sides of 10.6 and 10.7 Å. It repeats the electrode and the oxide with no vacuum, so it's a shorted capacitor with two interfaces, whose outer planes of metal are 21.8 Å apart. The electrode is 5 atomic planes of rock-salt TiN(001). It's strained by +2.5% and −3.0% in the plane, to fit the oxide, which has r²SCAN's lattice. The oxide has 4 O atoms beyond its formula for each interface. From interface 1 to 2, its planes of 8 cations have 12, 16, 16, 16, 16, 16, 16 and 12 O atoms before, between and after them. The learned potential PET-MAD annealed its faces from 2200 K, with springs that kept the electrode whole and the layers from mixing. r²SCAN took the lowest of 3 such stacks, tried 14 local disturbances on it (none of the last round lowered it by over 0.06 eV), and relaxed its atoms and period. It is one model, and a real interface has many structures. ", "method": "Plane-wave PAW DFT, with waves that fade out about a cutoff of 510 eV and end at 561, a shifted 2×2×1 k-mesh and 0.2 eV of Gaussian smearing, extrapolated to none. The meta-GGA r²SCAN and the screened hybrid HSE06 each relaxed all the atoms, and the meta-GGA LAK is a single point on r²SCAN's structures. Each functional's last run had a search for lower electronic states, and a free spin unless a note says otherwise. A hybrid gives the oxide the widest gap of these, and is the least suited to the metal. The learned potential PET-MAD relaxed 14 starts at this site. r²SCAN relaxed 2 of the resulting forms, and then the lowest with its ions moved as for a higher and a lower charge. HSE06 began from r²SCAN's lowest, from any near rival of another charge, and with those moves if a level lay near the Fermi level. Before r²SCAN's lowest form was chosen, another learned potential relaxed 64 distortions of the best so far, which gave no new form to try. The lattice is the clean stack's. Every formation energy includes r²SCAN's step to a 4×4×1 mesh, which is +0.00 eV. The oxide's band edges are its bulk's in the same functional, lined up by the potential at its inner atoms. The cell is neutral, so any charge on the defect comes from the electrodes, whose Fermi level sets it. Every value is for this cell's 9.4 × 10¹³ defects per cm², with no correction to a lone defect. Inside the oxide that density favours smaller charges, lowers a positive defect's levels and raises a negative one's. No value has vibrations or temperature.", "known_errors": "Against 10 measured barriers for electrons, in stacks with stoichiometric interfaces, HSE06 was 1.34 eV off on average (42% of their size), mostly too low. That failed our check, as it did no better between like cases than predicting no change. Against 8 measured barriers for electrons, in stacks with oxidised interfaces, HSE06 was 0.80 eV off on average (25% of their size), mostly too low. That failed our check, as it did no better between like cases than predicting no change. A defect's shift of the barrier had the measured sign in 9 of 9 cases in HSE06, as a median over sites, though 7 of those medians were under 0.1 eV. No formation energy or size of a shift was checked. Where this model's barriers differ from a real gate's, a defect inside the oxide can take another charge there, and its energy differs by about its charge times that. In r²SCAN, doubling the cell's area (at one k-point) lowered the formation energies of charged defects inside the oxide by 0.07 to 0.21 eV in HfO₂ (four cases, averaging 3.5% of their mean size) and by 0.4 to 0.5 eV in SiO₂ (three, 23%). It moved two in amorphous Al₂O₃ by −0.1 and +0.7 eV, the second of which had rebuilt the small cell's glass, and two at an interface by up to 0.06 eV. A harder search, from other random starts, agreed within 0.02 eV in 22 of 23 sampled cases, and lowered one O vacancy in a glass by 1.4 eV (23%). Both used only PET-MAD. Further starts from another learned potential lowered 5 of 50 cases by over 0.1 eV, by a median of 0.4 eV (19%) and up to 4.8, and the method says whether this case had those. No search annealed, so a lower form can still be missed, above all in a glass.", "conventions": "A formation energy exchanges atoms with double hcp La and hcp Hf. A solid element has its r²SCAN structure and no spin, and a hybrid's energy for a metal is a doubtful zero. Edges and peaks count from the Fermi level, and the near atoms' places from the defect, with z rising through the oxide from interface 1 to 2. The barrier runs from the Fermi level to the oxide's conduction edge, and HSE06's is for its own relaxed stack. The bands' shift fades towards a far electrode because the two are shorted. A peak is one in the density of Kohn–Sham states on the oxide's atoms near the defect, between −5 and +2.8 eV, and isn't a charge transition level. An orbital of both spins that lay wholly on those atoms would count as two states. The defect's charge state counts from the clean site, and is inferred from the count of electrons, the spin and the electrode's gain of Bader electrons, where those agree. Other charge states are given if they were found within 0.7 eV in r²SCAN, or 0.35 in HSE06. The electrode's gain is a tenth to four fifths of the charge, since the oxide's polarisation offsets part of it, and its outer layer can take part.", "the_site_in_the_clean_stack_in_r²SCAN": [{"atom": "Hf157", "bonds_angstrom": ["O 2.02", "O 2.07", "O 2.09", "O 2.11", "O 2.13", "O 2.23", "O 2.28"], "bader_charge": 2.71}], "formation_energy_eV": {"HSE06": 1.59, "LAK": 1.99, "r²SCAN": 1.77}, "inferred_charge_state": {"HSE06": "−1", "LAK": "−1", "r²SCAN": "−1"}, "electron_barrier_of_the_clean_interface_eV": {"HSE06": 1.87, "LAK": 1.81, "r²SCAN": 1.71}, "agreement_of_the_functionals": {"formation_energy": "the same sign in all, with a spread of 0.40 eV, or 22% of its mean size"}, "relaxed_structure": {"HSE06": {"bonds_angstrom": {"La297": {"O173": 2.21, "O149": 2.3, "O145": 2.3, "O161": 2.38, "O171": 2.45, "O167": 2.46, "O141": 2.46}}, "largest_move_of_a_host_atom_angstrom": {"within 5 Å": 0.4, "beyond": 0.11}, "near_atoms_angstrom": {"La297": [0.0, 0.0, 0.0], "O173": [0.86, -0.94, 1.81], "O149": [-0.68, -1.55, -1.56], "O145": [1.18, 1.24, -1.54], "O161": [-1.97, -1.07, 0.81], "O171": [-1.43, 1.57, 1.23], "O167": [1.42, 1.59, 1.21], "O141": [-1.63, 0.99, -1.54], "O137": [2.16, -1.51, -1.8], "Hf135": [-0.2, 2.31, -2.44], "Hf153": [-2.06, -2.7, -0.39], "Hf177": [2.56, 0.14, 2.3], "Hf155": [2.51, 2.45, -0.39], "Hf178": [-2.77, 0.11, 2.22], "Hf183": [-0.07, 2.37, 2.64], "O162": [3.4, -0.87, 0.72], "Hf130": [-1.97, -0.56, -2.98]}}, "r²SCAN": {"bonds_angstrom": {"La297": {"O173": 2.21, "O149": 2.3, "O145": 2.31, "O161": 2.39, "O141": 2.46, "O167": 2.47, "O171": 2.48, "O137": 3.12}}, "largest_move_of_a_host_atom_angstrom": {"within 5 Å": 0.44, "beyond": 0.13}}}, "electrons": {"HSE06": {"oxide_edges_nearest_the_defect_in_the_clean_stack_eV": {"valence": -3.81, "conduction": 1.87}, "those_edges_as_the_layer_of_defects_shifts_them_eV": {"valence": -3.56, "conduction": 2.12}, "peaks_that_it_adds_in_that_gap": "none found", "bader_electrons_gained_by_the_electrode": -0.41, "bader_charges": {"La297": 2.17, "O173": -1.34, "O149": -1.39, "O145": -1.33, "O161": -1.34, "O171": -1.4, "O167": -1.4}, "their_changes_from_the_clean_stack": {"O173": 0.02, "O149": 0.01, "O145": 0.01, "O161": 0.02, "O171": 0.01, "O167": 0.01}, "spin_on_the_near_atoms_muB": 0.0, "shift_of_the_oxide's_bands_eV_by_distance_from_that_interface": {"5 Å": 0.18, "9 Å": 0.28, "12 Å": 0.23, "15 Å": 0.16, "18 Å": 0.09}}, "LAK": {"oxide_edges_nearest_the_defect_in_the_clean_stack_eV": {"valence": -2.99, "conduction": 1.81}, "those_edges_as_the_layer_of_defects_shifts_them_eV": {"valence": -2.79, "conduction": 2.01}, "peaks_that_it_adds_in_that_gap": "none found", "bader_electrons_gained_by_the_electrode": -0.43, "bader_charges": {"La297": 2.15, "O173": -1.34, "O149": -1.39, "O145": -1.33, "O161": -1.34, "O141": -1.38, "O167": -1.4}, "their_changes_from_the_clean_stack": {"O173": 0.03, "O149": 0.01, "O145": 0.02, "O161": 0.02, "O141": 0.02, "O167": 0.01}, "spin_on_the_near_atoms_muB": 0.0, "shift_of_the_oxide's_bands_eV_by_distance_from_that_interface": {"5 Å": 0.14, "9 Å": 0.23, "12 Å": 0.19, "15 Å": 0.12, "18 Å": 0.05}}, "r²SCAN": {"oxide_edges_nearest_the_defect_in_the_clean_stack_eV": {"valence": -2.87, "conduction": 1.71}, "those_edges_as_the_layer_of_defects_shifts_them_eV": {"valence": -2.68, "conduction": 1.9}, "peaks_that_it_adds_in_that_gap": "none found", "bader_electrons_gained_by_the_electrode": -0.4, "bader_charges": {"La297": 2.13, "O173": -1.32, "O149": -1.36, "O145": -1.3, "O161": -1.31, "O141": -1.35, "O167": -1.37}, "their_changes_from_the_clean_stack": {"O173": 0.03, "O149": 0.01, "O145": 0.01, "O161": 0.02, "O141": 0.02, "O167": 0.01}, "spin_on_the_near_atoms_muB": 0.0, "shift_of_the_oxide's_bands_eV_by_distance_from_that_interface": {"5 Å": 0.13, "9 Å": 0.22, "12 Å": 0.18, "15 Å": 0.11, "18 Å": 0.05}}}, "run_times": ["search of the defect's forms with the learned potential PET-MAD (296 atoms): 128 s on 16 vCPUs (Intel Xeon).", "relaxation with r²SCAN (296 atoms): 136 s on 16 vCPUs (AMD EPYC).", "single point with r²SCAN, 4 runs (296 atoms): 256 to 3,534 s each on 32 vCPUs (AMD EPYC, Intel Xeon).", "relaxation with r²SCAN, 4 runs (296 atoms): 457 to 1,350 s each on 32 vCPUs (AMD EPYC, Intel Xeon).", "relaxations with a learned potential, and not DFT (296 atoms): 14 s on one shared H100.", "single point with HSE06, 2 runs (296 atoms): 221 to 246 s each on one H100.", "relaxation with HSE06 (296 atoms): 43 s on one H100.", "single point with HSE06 (296 atoms): 195 s on one H200.", "relaxation with HSE06 (296 atoms): 3,592 s on 60 vCPUs (Intel Xeon).", "run in the DFT code that needed a larger machine (296 atoms): 6,430 s on 60 vCPUs (Intel Xeon).", "single point with LAK, 2 runs (296 atoms): 731 to 1,467 s each on 32 vCPUs (AMD EPYC, Intel Xeon)."]}